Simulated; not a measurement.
{"material": "amorphous Al₀.₉Si₀.₁O₁.₅₅ on monolayer WS₂", "family": "amorphous insulators on monolayer channels", "design": {"channel": "WS2", "host": "Al", "guest": "Si", "share": 0.1, "nitrogen": 0}, "what": "one cell of amorphous Al₀.₉Si₀.₁O₁.₅₅", "formula": "Al44O76Si5", "method": "Quenched from the melt with the learned potential PET-MAD, which also gave the vibrations, and relaxed with its cell in r²SCAN (our DFT code). The gap with vibrations is from one snapshot, so its difference from the gap at rest is noisy. A gap is at Γ. It passes over one filled level for every 20 anions, and up to as many empty ones that are spread over fewer than ten atoms. Our DFT code is version 0.2.0, and VASP is version 6.6.1, in our patched build r10. PET-MAD gives forces in two ways, as the gradient of its energy and by a quicker direct prediction, which needn't agree with it. This cell was quenched with the gradient, and the glasses in the method's own check against measurements with the direct forces. The optical permittivity is from r²SCAN in VASP.", "check_against_measurements": {"summary": "This method failed its check, against 20 barriers for holes by photoemission on MoS₂ and WS₂ of one or more layers. A change of insulator was 1.31 eV off (root mean square), where 0.5 was allowed and predicting no change gives 1.28. The values were 1.0 eV off, and the worst, one each of TiO₂ and ZnO, 2.5 eV. Three changes of channel on silica were 0.95 eV off, against 0.57. Six conduction edges by internal photoemission were from 0.4 eV too low to 1.4 eV too high. These figures are from before hydrogen was tethered to the anions in the melt. The channel's gap, which the barrier for electrons subtracts, is unchecked, as are the density, the permittivity and the bonds.", "properties": {}}, "caveats": ["By our own rule, a cell is partly crystallised if its cations' strongest Bragg peak is over half a perfect crystal's. Glassy ones have 0.15 to 0.4 of it, and some lie between.", "The hybrid's gaps of these glasses can miss those of real films by about 2 eV either way. Silica's is 9.9 eV against a measured 8.9 (Afanas'ev and Stesmans, 2000)."], "quench_ps": 13.8, "partly_crystallised": false, "density_g_cm3": 2.668, "optical_permittivity_zz": 2.455, "gap_ev": {"r2scan": 4.588, "hse06": 5.644, "dielectric_dependent_pbe0": 7.986, "dielectric_dependent_pbe0_with_vibrations": 7.636}, "cations": {"Al": {"anions_around": 4.432, "median_bond_angstrom": 1.804}, "Si": {"anions_around": 4.0, "median_bond_angstrom": 1.631}}, "largest_force_left_ev_angstrom": 0.034, "structure_from_learned_potential": {"lattice_angstrom": [[11.651, 0.0, 0.0], [0.0, 11.651, 0.0], [0.0, 0.0, 11.651]], "sites_fractional": [["Al", 0.1617, 0.4565, 0.9422], ["O", 0.6353, 0.7521, 0.6749], ["O", 0.5681, 0.0358, 0.9899], ["O", 0.8139, 0.1001, 0.9703], ["Al", 0.102, 0.0216, 0.8062], ["Al", 0.0259, 0.2986, 0.8488], ["O", 0.7762, 0.8675, 0.513], ["Al", 0.609, 0.8928, 0.9716], ["Al", 0.3144, 0.5999, 0.7101], ["Al", 0.8535, 0.1269, 0.3887], ["Al", 0.3159, 0.4545, 0.4802], ["O", 0.6144, 0.5223, 0.6259], ["O", 0.6588, 0.2951, 0.5736], ["O", 0.9837, 0.6408, 0.3914], ["O", 0.1192, 0.2909, 0.5379], ["Al", 0.7143, 0.8967, 0.2221], ["Al", 0.446, 0.0719, 0.0812], ["O", 0.0096, 0.5078, 0.5656], ["Al", 0.8639, 0.9606, 0.9269], ["Al", 0.1038, 0.4177, 0.648], ["O", 0.0044, 0.7062, 0.1487], ["Al", 0.1689, 0.2513, 0.3942], ["O", 0.051, 0.1442, 0.1036], ["O", 0.2093, 0.7858, 0.0349], ["O", 0.1398, 0.9345, 0.1736], ["O", 0.6293, 0.9218, 0.3418], ["O", 0.2436, 0.4884, 0.6194], ["Si", 0.6742, 0.947, 0.4691], ["O", 0.4417, 0.5633, 0.7977], ["O", 0.1534, 0.8898, 0.7478], ["O", 0.1193, 0.4133, 0.8032], ["O", 0.2742, 0.5491, 0.9608], ["O", 0.8217, 0.4516, 0.3884], ["Al", 0.0395, 0.2967, 0.1397], ["O", 0.1235, 0.3255, 0.009], ["O", 0.8278, 0.813, 0.2583], ["O", 0.7609, 0.2297, 0.3353], ["O", 0.033, 0.775, 0.914], ["O", 0.8907, 0.2775, 0.1448], ["Al", 0.0021, 0.8205, 0.7701], ["Al", 0.2524, 0.9325, 0.0665], ["O", 0.5413, 0.8012, 0.8772], ["O", 0.6084, 0.3559, 0.7894], ["Al", 0.8884, 0.5463, 0.4725], ["Al", 0.5817, 0.4994, 0.7693], ["Al", 0.3768, 0.5281, 0.0716], ["Si", 0.6311, 0.2471, 0.7048], ["Al", 0.8117, 0.3797, 0.0664], ["Al", 0.501, 0.8199, 0.626], ["Al", 0.2725, 0.8411, 0.6664], ["O", 0.6473, 0.6078, 0.8615], ["O", 0.6023, 0.5653, 0.4196], ["O", 0.1015, 0.1676, 0.8602], ["O", 0.175, 0.7035, 0.53], ["O", 0.8002, 0.644, 0.5441], ["O", 0.4397, 0.3829, 0.5512], ["Al", 0.6473, 0.6505, 0.5518], ["O", 0.8626, 0.5229, 0.0676], ["O", 0.9389, 0.1671, 0.5008], ["Al", 0.9076, 0.082, 0.1297], ["Al", 0.6729, 0.1234, 0.0648], ["O", 0.7304, 0.0762, 0.4673], ["O", 0.9847, 0.2927, 0.698], ["O", 0.1637, 0.9908, 0.9509], ["O", 0.2047, 0.6698, 0.7834], ["Al", 0.9553, 0.7555, 0.2931], ["Al", 0.5809, 0.4271, 0.5082], ["O", 0.5724, 0.9496, 0.5657], ["Al", 0.0554, 0.8385, 0.0558], ["Al", 0.8439, 0.7764, 0.605], ["O", 0.299, 0.498, 0.1909], ["O", 0.7451, 0.1843, 0.7544], ["O", 0.3815, 0.5781, 0.4342], ["O", 0.5391, 0.1855, 0.1337], ["Si", 0.022, 0.2038, 0.5992], ["O", 0.3058, 0.308, 0.4079], ["Al", 0.0812, 0.9961, 0.2984], ["O", 0.3988, 0.9337, 0.6737], ["Al", 0.4045, 0.2443, 0.5003], ["Al", 0.1778, 0.4543, 0.2538], ["O", 0.9893, 0.8164, 0.6107], ["Si", 0.489, 0.6498, 0.3942], ["Si", 0.9868, 0.5733, 0.0939], ["O", 0.158, 0.0962, 0.397], ["O", 0.9442, 0.0639, 0.2835], ["Al", 0.468, 0.0582, 0.6084], ["O", 0.3019, 0.1068, 0.0607], ["Al", 0.7853, 0.227, 0.8869], ["Al", 0.7264, 0.3754, 0.3091], ["O", 0.4015, 0.9176, 0.1112], ["Al", 0.0968, 0.8249, 0.5058], ["O", 0.5258, 0.1588, 0.7024], ["Al", 0.1615, 0.1392, 0.0011], ["O", 0.6916, 0.2709, 0.0024], ["O", 0.376, 0.7279, 0.6543], ["O", 0.0968, 0.0931, 0.646], ["O", 0.5928, 0.3455, 0.3786], ["Al", 0.1057, 0.5894, 0.4759], ["O", 0.0653, 0.5702, 0.9773], ["O", 0.8504, 0.7551, 0.7555], ["Al", 0.6445, 0.2086, 0.441], ["O", 0.4522, 0.6646, 0.0459], ["O", 0.6894, 0.4007, 0.1653], ["O", 0.5322, 0.7428, 0.4925], ["O", 0.0483, 0.4782, 0.1771], ["Al", 0.168, 0.685, 0.9268], ["O", 0.1794, 0.4862, 0.3997], ["O", 0.2159, 0.9133, 0.5355], ["O", 0.4735, 0.7123, 0.2742], ["Al", 0.4772, 0.7811, 0.1457], ["O", 0.7433, 0.8724, 0.907], ["O", 0.7522, 0.0391, 0.1637], ["Al", 0.5726, 0.3328, 0.093], ["O", 0.9383, 0.9403, 0.058], ["O", 0.6162, 0.8394, 0.1146], ["O", 0.1291, 0.3045, 0.2623], ["O", 0.4744, 0.4222, 0.0375], ["Al", 0.5046, 0.6587, 0.9033], ["O", 0.0444, 0.8629, 0.3682], ["Al", 0.7058, 0.7475, 0.8116], ["Al", 0.206, 0.0591, 0.5415], ["O", 0.3283, 0.1344, 0.5758], ["O", 0.8921, 0.3274, 0.917], ["O", 0.9572, 0.9676, 0.8105], ["O", 0.5097, 0.1441, 0.4687]]}, "structure_after_r2scan": {"lattice_angstrom": [[11.696, -0.077, -0.115], [-0.077, 11.635, -0.059], [-0.115, -0.059, 11.636]], "sites_fractional": [["Al", 0.162, 0.4584, 0.9425], ["O", 0.6367, 0.7561, 0.6785], ["O", 0.5673, 0.0329, 0.9873], ["O", 0.8113, 0.0953, 0.9656], ["Al", 0.1009, 0.0196, 0.8067], ["Al", 0.0304, 0.2953, 0.8541], ["O", 0.7766, 0.8737, 0.518], ["Al", 0.605, 0.8892, 0.9679], ["Al", 0.3109, 0.6036, 0.7123], ["Al", 0.8513, 0.1278, 0.3864], ["Al", 0.3149, 0.456, 0.4824], ["O", 0.6149, 0.5263, 0.6268], ["O", 0.6588, 0.3003, 0.5716], ["O", 0.982, 0.6419, 0.3921], ["O", 0.1165, 0.2915, 0.5408], ["Al", 0.7159, 0.8963, 0.2211], ["Al", 0.4492, 0.0682, 0.0806], ["O", 0.0092, 0.5084, 0.5661], ["Al", 0.8622, 0.9561, 0.9237], ["Al", 0.1039, 0.4186, 0.6496], ["O", 0.0039, 0.7051, 0.1492], ["Al", 0.1642, 0.2532, 0.396], ["O", 0.0518, 0.1437, 0.1036], ["O", 0.2125, 0.7852, 0.0395], ["O", 0.1426, 0.9371, 0.1774], ["O", 0.6319, 0.92, 0.3406], ["O", 0.2432, 0.4893, 0.6199], ["Si", 0.6743, 0.9491, 0.4695], ["O", 0.4399, 0.5641, 0.7969], ["O", 0.159, 0.8912, 0.7507], ["O", 0.1206, 0.4119, 0.8032], ["O", 0.276, 0.5494, 0.964], ["O", 0.8186, 0.455, 0.3893], ["Al", 0.0389, 0.2962, 0.1372], ["O", 0.1174, 0.3288, 0.0067], ["O", 0.8266, 0.8111, 0.259], ["O", 0.7602, 0.2322, 0.3353], ["O", 0.036, 0.7737, 0.9134], ["O", 0.8905, 0.2698, 0.1427], ["Al", 0.0086, 0.8163, 0.7694], ["Al", 0.257, 0.9305, 0.0746], ["O", 0.5175, 0.8072, 0.8804], ["O", 0.61, 0.361, 0.7882], ["Al", 0.8871, 0.55, 0.474], ["Al", 0.5784, 0.503, 0.7686], ["Al", 0.3798, 0.524, 0.0734], ["Si", 0.6313, 0.2527, 0.7022], ["Al", 0.8137, 0.3748, 0.0649], ["Al", 0.5018, 0.8231, 0.6305], ["Al", 0.276, 0.8488, 0.6662], ["O", 0.6444, 0.6141, 0.8627], ["O", 0.5992, 0.5684, 0.4203], ["O", 0.1067, 0.1629, 0.8642], ["O", 0.1754, 0.7035, 0.5278], ["O", 0.799, 0.6481, 0.5434], ["O", 0.4411, 0.3858, 0.5498], ["Al", 0.6467, 0.6543, 0.5532], ["O", 0.8652, 0.5179, 0.0658], ["O", 0.9383, 0.1639, 0.501], ["Al", 0.9068, 0.0842, 0.1285], ["Al", 0.6736, 0.121, 0.0614], ["O", 0.7283, 0.0798, 0.4656], ["O", 0.9842, 0.286, 0.7027], ["O", 0.1518, 0.98, 0.9604], ["O", 0.2, 0.6651, 0.7868], ["Al", 0.9548, 0.7541, 0.2898], ["Al", 0.5811, 0.4303, 0.5065], ["O", 0.5729, 0.9524, 0.5643], ["Al", 0.0612, 0.8505, 0.0487], ["Al", 0.8477, 0.7803, 0.6034], ["O", 0.3019, 0.4911, 0.1909], ["O", 0.7428, 0.1864, 0.7503], ["O", 0.3787, 0.5796, 0.4342], ["O", 0.5424, 0.1837, 0.1313], ["Si", 0.0215, 0.2017, 0.6012], ["O", 0.3017, 0.3091, 0.4107], ["Al", 0.0787, 0.9967, 0.2994], ["O", 0.4025, 0.9389, 0.6724], ["Al", 0.4042, 0.246, 0.4994], ["Al", 0.1801, 0.4525, 0.2533], ["O", 0.9933, 0.8165, 0.6098], ["Si", 0.4862, 0.6516, 0.3959], ["Si", 0.9886, 0.5727, 0.0942], ["O", 0.1545, 0.098, 0.3987], ["O", 0.9428, 0.0647, 0.2829], ["Al", 0.4694, 0.0608, 0.6037], ["O", 0.3039, 0.098, 0.0582], ["Al", 0.7867, 0.223, 0.8843], ["Al", 0.7248, 0.3765, 0.308], ["O", 0.406, 0.9174, 0.1181], ["Al", 0.0979, 0.8238, 0.5037], ["O", 0.5242, 0.1658, 0.6973], ["Al", 0.1613, 0.129, 0.0055], ["O", 0.6925, 0.2677, 0.9982], ["O", 0.3737, 0.7326, 0.6598], ["O", 0.098, 0.0922, 0.6468], ["O", 0.5922, 0.3477, 0.376], ["Al", 0.1045, 0.588, 0.4748], ["O", 0.0665, 0.5701, 0.9787], ["O", 0.8567, 0.7512, 0.7532], ["Al", 0.6436, 0.2112, 0.4387], ["O", 0.4572, 0.6597, 0.0496], ["O", 0.6928, 0.3981, 0.1625], ["O", 0.5296, 0.7441, 0.4971], ["O", 0.0497, 0.477, 0.1774], ["Al", 0.1686, 0.6846, 0.9306], ["O", 0.1778, 0.4856, 0.3995], ["O", 0.2156, 0.9152, 0.5361], ["O", 0.472, 0.7148, 0.2766], ["Al", 0.4803, 0.7799, 0.1468], ["O", 0.7387, 0.8667, 0.9032], ["O", 0.7525, 0.0387, 0.1618], ["Al", 0.5751, 0.3301, 0.089], ["O", 0.9362, 0.9405, 0.0564], ["O", 0.618, 0.8376, 0.1118], ["O", 0.1283, 0.3032, 0.2616], ["O", 0.4753, 0.4185, 0.0368], ["Al", 0.501, 0.6623, 0.9042], ["O", 0.0431, 0.8633, 0.3674], ["Al", 0.7167, 0.7415, 0.8085], ["Al", 0.2049, 0.0611, 0.5418], ["O", 0.3295, 0.1354, 0.5731], ["O", 0.8946, 0.3222, 0.9178], ["O", 0.9574, 0.9627, 0.8094], ["O", 0.5083, 0.1469, 0.4647]]}, "run_times": ["r²SCAN and HSE06 on the channel in our DFT code, 2 runs (3 to 12 atoms): 22 to 28 s each on 16 vCPUs (AMD EPYC, Intel Xeon).", "melt and quench of the film with PET-MAD, 16 runs (147 atoms): 881 to 2,013 s each on 4 vCPUs (Intel Xeon).", "relaxation of the sheet on the film with PET-MAD and D3, 16 runs (183 atoms): 630 to 2,398 s each on 4 vCPUs (AMD EPYC).", "r²SCAN+rVV10 relaxation of the stack in our DFT code, 16 runs (183 atoms): 53 to 1,229 s each on 16 vCPUs (AMD EPYC, Intel Xeon).", "melt, quench and vibrations of the glass with PET-MAD, on its energy's gradient, 6 runs (125 atoms): 4,463 to 4,611 s each on 4 vCPUs (AMD EPYC).", "r²SCAN relaxation of the glass in our DFT code, 6 runs (125 atoms): 143 to 1,448 s each on 16 vCPUs (AMD EPYC, Intel Xeon).", "levels of the glass in our DFT code, once with HSE06 and twice with dielectric-dependent PBE0, 6 runs (125 atoms): 157 to 767 s each on 16 vCPUs (AMD EPYC, Intel Xeon)."]}